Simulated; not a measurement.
{"formula": "Rb3K(TeO3)2", "space_group": "P-3m1", "property": "effective masses", "method": {"name": "r²SCAN without spin–orbit coupling or phonons, as the bare bands' conductivity masses, averaged over each edge's carriers at 300 K", "program": "The DFT code and BoltzTraP2 26.3.1", "known_error": "We have no test on bands as narrow as its holes', whose masses depend strongly on the functional, and whose real carriers often hop as small polarons, while in our tests the electrons' masses of 12 semiconductors were 8% off HSE06's."}, "notes": ["A carrier's mass is the harmonic mean over directions.", "The distance to the next band is the least at one k-point, among the states within 0.1 eV of the edge.", "A density-of-states mass gives the effective density of states at 300 K, and can lie under the conductivity mass where a band isn't parabolic.", "The remaining notes are on the crystal's structure and ground state.", "The gap in r²SCAN is typically 20 to 30% too narrow, by our tests."], "structure": {"cell": {"a": 6.446, "c": 7.472}, "sites": [["Rb", "1a", 0, 0, 0], ["Rb", "2d", "1/3", "2/3", 0.366], ["K", "1b", 0, 0, 0.5], ["Te", "2d", "1/3", "2/3", 0.8378], ["O", "6i", 0.1858, 0.8142, 0.7237]], "relaxed_in": "r²SCAN", "starting_structure": "a calculated one from the Alexandria database"}, "values": {"electron_mass_mₑ": 1.3, "electron_masses_by_direction_mₑ": {"in the ab plane": 1.0, "along c": 2.6}, "electron_density_of_states_mass_mₑ": 2.1, "effective_density_of_conduction_states_at_300_K_per_cm3": 7.4e+19, "conduction_bottom_at": "K", "distance_to_the_next_conduction_band_eV": 0.77, "hole_mass_mₑ": 9.7, "hole_masses_by_direction_mₑ": {"in the ab plane": 12, "along c": 7.4}, "hole_density_of_states_mass_mₑ": 8.2, "effective_density_of_valence_states_at_300_K_per_cm3": 5.9e+20, "valence_top_at": "A", "distance_to_the_next_valence_band_eV": 0.0}, "ground_state": {"method": "r²SCAN", "program": "dft", "energy_above_hull_meV_per_atom": 3, "magnetic_order": "none"}, "run_times": {"this_property": ["r²SCAN single point with band energies (12 atoms, 36 k-points, bands at 31 k-points): 13 s on 4 vCPUs (Intel Xeon).", "r²SCAN single point with band energies, 4 runs (12 atoms, 36 k-points): from 14 s (bands at 187 k-points) to 25 s (bands at 320 k-points) on 16 vCPUs (Intel Xeon), summing to 81 s.", "BoltzTraP2, band interpolation and Boltzmann transport (12 atoms, 8 bands, 313 irreducible k-points): 6 s on 4 vCPUs (AMD EPYC).", "Together these used 23 vCPU-minutes."]}}